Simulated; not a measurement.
{"formula": "LaAuN", "space_group": "I4/mmm", "property": "elastic stiffness", "method": {"name": "r²SCAN, from the stresses under strains of about 1% with the atoms relaxed, at 0 K", "program": "dft", "known_error": "In our tests of r²SCAN on semiconductors and insulators without moments, the bulk modulus was typically 6% from the measured one (167 crystals), and the shear modulus 4%, mostly too high (57). The strained cells have tetrahedra with Blöchl's correction."}, "notes": ["The constants are the independent ones, in Voigt's notation, with x along a and y in the plane of a and b.", "The first three moduli are a polycrystal's, as Hill's means of Reuss's and Voigt's bounds, and they give the sound speeds and the Debye temperature. The hydrostatic bulk modulus is a single crystal's, in the limit of zero pressure. The minimum conductivity is Cahill's estimate of what vibrations alone would carry in the same solid fully disordered, at high temperature, and isn't the crystal's.", "An elastically stable crystal can still have unstable vibrations.", "The values leave out spin–orbit coupling."], "caution": "Some of these results are doubtful; see the notes after them.", "structure": {"cell": {"a": 3.723, "c": 18.014}, "sites": [["La", "4e", 0, 0, 0.1767], ["Au", "4e", 0, 0, 0.4298], ["N", "4e", 0, 0, 0.3072]], "relaxed_in": "r²SCAN", "starting_structure": "a calculated one from the Alexandria database"}, "values": {"bulk_modulus_GPa": 91.7, "shear_modulus_GPa": 18.8, "young_modulus_GPa": 52.7, "poisson_ratio": 0.4, "elastically_stable": true, "elastic_constants_GPa": {"C11": 139, "C12": 47.6, "C13": 59.2, "C33": 248, "C44": 1.8, "C66": 42.3}, "density_g_per_cm3": 9.31, "hydrostatic_bulk_modulus_GPa": 88.1, "bulk_modulus_bounds_GPa": [88.1, 95.4], "shear_modulus_bounds_GPa": [4.4, 33.2], "universal_anisotropy_index": 33, "bulk_over_shear_modulus": 4.89, "young_moduli_along_x_y_z_GPa": [116, 116, 211], "linear_compressibilities_along_x_y_z_per_TPa": [4.81, 4.81, 1.74], "longitudinal_sound_speed_km_per_s": 3.54, "transverse_sound_speed_km_per_s": 1.42, "mean_sound_speed_km_per_s": 1.61, "debye_temperature_K": 174, "minimum_lattice_thermal_conductivity_W_per_m_K": 0.47}, "ground_state": {"method": "r²SCAN", "program": "dft", "energy_above_hull_meV_per_atom": 42, "magnetic_order": "none"}, "notes_on_the_results": {"notes": ["The crystal is so anisotropic that its polycrystal's shear modulus, and what follows from that, is only a rough guide. The stiffness against the strain ε₄ is so near zero that a small error could make the crystal unstable.", "The remaining notes are on the crystal's structure and ground state.", "In r²SCAN, a gap as narrow as this crystal's is often half the real one, or less."]}, "run_times": {"this_property": ["r²SCAN relaxation in a fixed cell for the elastic constants, 4 runs (6 atoms, 18×18×18 k-mesh): from 79 s to 3.4 min (both of those: 4 steps) on 16 vCPUs (Intel Xeon), summing to 7.7 min."]}}